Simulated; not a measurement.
{"formula": "Y4Rh3In", "space_group": "P4/mmm", "property": "orbital make-up of the electronic states", "method": {"name": "r²SCAN, with Löwdin's projections of the states", "program": "our DFT code", "known_error": "In our tests on 61 crystals, our DFT code and VASP agreed within 0.05 eV on a centre and 1 point on a share nine times in ten, but another choice of orbitals often changes a share by 10 to 60% of itself, and typically moves a centre by 0.1 eV, or by 0.3 for an early metal's d and 0.7 for a metal's p."}, "notes": ["Our DFT code projects the states on free atoms' orbitals, made orthogonal by Löwdin's method, and our own script averages over energy, so counts and shares are approximate.", "A shell's centre is the mean energy of the middle 80% of its filled states, over all its element's atoms, and its marks are the means around their 10% and 90% points. Its count includes its share of the bonds, so a formally empty shell has one too.", "Energies are from the Fermi level, and states are counted down to −12 eV, or −17 for Y 4d, In 5s and In 5p. A shell may have gaps between its marks, so its centre is a mean and needn't be a level. Weight in a distant band can pull a mark far out, and the centre too.", "Densities of states are of both spins, and are converged to about 5%, except beside narrow peaks and in dips. Those at the Fermi level are averaged over about 0.1 eV, so beside a steep edge they take in its tail.", "The rest of the states lies in shells that aren't named, such as most elements' outer s, or in no orbital, as between the atoms. Most metals' empty p shells aren't projected on, so their neighbours' counts and shares take in part of that weight.", "The d shell of Y is wide enough to take in part of the neighbours' states, so its weight in the filled states and at the Fermi level can be too high.", "These states are calculated without spin–orbit coupling, which would split In 5p."], "structure": {"cell": {"a": 4.903, "c": 7.177}, "sites": [["Y", "4i", 0, 0.5, 0.2342], ["Rh", "1a", 0, 0, 0], ["Rh", "1b", 0, 0, 0.5], ["Rh", "1c", 0.5, 0.5, 0], ["In", "1d", 0.5, 0.5, 0.5]], "relaxed_in": "r²SCAN", "starting_structure": "a calculated one from the Alexandria database"}, "values": {"filled_shells": {"Y 4d": {"electrons_per_atom": 2.0, "centre_eV": -2.33, "lower_mark_eV": -4.1, "upper_mark_eV": -0.5}, "Rh 4d": {"electrons_per_atom": 8.4, "centre_eV": -2.33, "lower_mark_eV": -3.3, "upper_mark_eV": -1.3}, "In 5s": {"electrons_per_atom": 1.2, "centre_eV": -6.06, "lower_mark_eV": -6.9, "upper_mark_eV": -2.3}, "In 5p": {"electrons_per_atom": 2.4, "centre_eV": -2.21, "lower_mark_eV": -3.9, "upper_mark_eV": -0.4}}, "states_at_the_fermi_level_per_eV_per_atom": 0.55, "mean_states_per_eV_per_atom_in_ranges_from_the_fermi_level": {"−1.5 to 0 eV": 0.55, "−0.3 to 0 eV": 0.52, "0 to 0.3 eV": 0.58, "0 to 1.5 eV": 0.7}, "shares_at_the_fermi_level_percent": {"Y 4d": 38, "Rh 4d": 34, "In 5p": 11, "In 5s": 1, "the rest": 16}, "states_at_the_fermi_level_per_eV_per_atom_of_its_element": {"Y 4d": 0.42, "Rh 4d": 0.5, "In 5s": 0.038, "In 5p": 0.48}}, "ground_state": {"method": "r²SCAN", "program": "our DFT code", "energy_above_hull_meV_per_atom": 93, "magnetic_order": "none"}, "notes_on_the_results": {"notes": ["Within 1.5 eV of the Fermi level the density of states, per eV and atom and averaged over about 0.1 eV, is highest (0.89) at +1.25 eV. Within 1.5 eV of the Fermi level it is lowest (0.40) at −0.95 eV."]}, "run_times": {"this_property": ["Our DFT code, r²SCAN single point with density of states (8 atoms, 245 k-points, 1,764-point k-mesh for the density of states): 11 s on 16 vCPUs (AMD EPYC)."]}}